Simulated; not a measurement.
{"formula": "AgIr(SO4)2", "space_group": "C2/m", "property": "point defect", "of": {"defect": "F on O's site", "site": ["O", "4i", 0.2884, 0, 0.8865]}, "method": {"name": "r²SCAN supercell at one k-point, searched from several starting structures in PBEsol, corrected for its size, and set against HSE06's band edges", "program": "VASP 6.6.1, with our DFT code for the band edges and the permittivity, and pydefect 0.10.1 for the correction"}, "notes": ["Only the nearest neighbours are listed, so longer bonds may be left out. In such a compound of Ir, HSE06's gap may be too wide as well as too narrow, and the levels' depths err with it. The edges' error also passes into the formation energies of charged states, and of those with a shallow or localised carrier.", "The remaining notes are on the crystal's structure and ground state.", "r²SCAN puts Cu's and Ag's filled d levels too high, so such a compound's gap is typically 0.8 to 1.5 eV too narrow, and can close."], "caution": "Some of these results are doubtful; see the notes after them.", "structure": {"cell": {"a": 7.971, "b": 5.164, "c": 7.334, "beta": 93.21}, "sites": [["Ag", "2a", 0, 0, 0], ["Ir", "2c", 0, 0, 0.5], ["S", "4i", 0.3666, 0, 0.7143], ["O", "4i", 0.2544, 0, 0.5464], ["O", "4i", 0.2884, 0, 0.8865], ["O", "8j", 0.0209, 0.2643, 0.2932]], "relaxed_in": "r²SCAN", "starting_structure": "a calculated one, made by putting other elements into a structure from the Materials Project or the Crystallography Open Database and relaxing it with the learned potential PET-OMat"}, "values": {"host_band_gap_eV": 3.62, "stable_charges": [1, -1], "transition_levels": [{"charges": "+1/-1", "above_valence_band_eV": 1.45, "below_conduction_band_eV": 2.18}], "formation_energy_with_fermi_level_at_valence_band_top_eV": {"+1": 0.34, "-1": 3.24}, "formation_energy_with_fermi_level_in_mid_gap_eV": 1.42, "growth_for_these_energies": {"favours_the_defect": "most", "chemical_potentials_from_elements_at_0_K_eV": {"F": -2.43, "O": -1.34}, "in_equilibrium_with": ["solid IrO₂ from the Materials Project", "solid Ir₂S₃ from the Materials Project", "solid Ir₂(SO₄)₃ (structure by analogy)", "solid AgSO₃F from the Materials Project"]}}, "ground_state": {"method": "r²SCAN", "program": "our DFT code", "energy_above_hull_meV_per_atom": 0, "magnetic_order": "none"}, "notes_on_the_results": {"notes": ["Charges from +1 to −1 were calculated, in a supercell of 96 atoms whose images lie 10.5 Å apart. There, at one mean-value k-point, away from Γ, VASP relaxed 13 defect structures with PBEsol, and then, with r²SCAN, the best at each charge that the defect held. A relaxation stops, often at its first step in the second functional, once it is predicted to gain under 4 meV more in the first or 8 meV in the second, and that gain is counted. One that runs out of steps may have up to 50 meV left. The size correction (after Kumagai and Oba) uses a static permittivity of 5.0 to 9.9 by axis. Of three sites it is on the one that is lowest at a charge of +1, by 0.45 and 0.55 eV in PBEsol. Its other charges were started only there, and on another site its levels may differ.", "Aligned by the mean electrostatic potential, HSE06's valence-band top lies 0.92 eV below r²SCAN's, and its conduction-band bottom 0.59 eV above r²SCAN's, whose gap is 2.11 eV with the supercell's settings. These values leave out spin–orbit coupling, which hardly changes the ground state's gap. Unless it is said below, a deep level stays put while those edges move, so its depth changes by that edge's shift.", "The level (+1/−1) takes more than one electron at once (negative U), and there the charge 0 lies 0.52 eV higher with its hole self-trapped (and its self-interaction taken out).", "At a charge of +1, it has 1 S at 1.55 Å, where O had 1 S at 1.44 Å. At a charge of −1, it has 3 Ag at 2.26 to 2.48 Å, 1 S at 2.54 Å and 2 O at 2.65 to 2.69 Å, where O had 1 S at 1.44 Å, and lies 1.2 Å off the site.", "These further numbers aren't settled. The distortion that traps the hole costs 0.53 eV, so that its light would peak at 2.17 eV.", "With the Fermi level at the valence-band top, the formation energy is 2.31 eV at a charge of 0. By these runs that charge is never stable.", "F₂ and O₂ are taken as no richer than at 1000 K and 1 bar, and all else is at 0 K. With the Fermi level less than 0.39 eV below the conduction-band bottom its energy is below zero, so it would form until it had pushed the Fermi level back."], "on_the_method": {"known_error": "Twenty donors' levels were 0.15 eV from measured ones on average, but the seven deeper than 0.1 eV were 0.4 off and the worst 1.4; formation energies were 0.5 eV off for Schottky and Frenkel pairs, nearly all in halides, and a like calculation of neutral oxygen vacancies was 0.8 eV off."}}, "run_times": {"this_property": ["Our DFT code, r²SCAN single point (12 atoms, 64 k-points): 7 s on 4 vCPUs (Intel Xeon 6975P-C).", "Our DFT code, HSE06 single point with band energies (12 atoms, 64 k-points, bands at 3 k-points): 55 s on 16 vCPUs (Intel Xeon).", "Our DFT code, r²SCAN single point with band energies (12 atoms, 147 k-points, bands at 4 k-points): 7 s on 4 vCPUs (AMD EPYC 9R45).", "Our DFT code, r²SCAN DFPT Γ-point phonons, permittivity and Born charges with their ground state (12 atoms, 96 k-points, further k-points of its own for the field's response): 40 s on 16 vCPUs (AMD EPYC).", "pydefect, finite-size charge corrections, 15 runs: 2 to 4 s each on 4 vCPUs, summing to 37 s.", "Its runs, timed or not, include those on the perfect crystal, and any on an element, but not those behind its hull of competing phases."]}}